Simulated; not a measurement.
{"formula": "EuAuSb", "space_group": "P6_3/mmc", "property": "magnetic ground state among collinear orders", "method": {"name": "r²SCAN+rVV10", "program": "dft", "known_error": "On compounds whose moments are Eu's in our tests, it told rightly whether a magnet has a net moment or is an antiferromagnet in 40 of 65, gave a net moment to 25 of the 51 antiferromagnets, and gave moments to all 6 that have no magnetic order. Its competing phases and elements may have used one too. Put on one zero, their energies agreed within 0.13 meV per atom in nine of ten, but about one magnetic run in fifty ended in another state."}, "notes": ["The moments are spins alone, and a site's is that within a sphere whose radius is about 0.4 of its atom's shortest bond.", "The values with spin–orbit coupling rest on a further run, with no atom moved and the spins started along c. All the others leave it out.", "The polarisation is averaged over about 0.1 eV.", "r²SCAN can make the volume of a compound of divalent Eu 5% too small."], "caution": "Some of these results are doubtful; see the notes after them.", "values": {"magnetic_order": "ferromagnetic", "kind_of_order_is_decided_in_this_method": true, "net_moment_μB_per_formula_unit": 6.99, "magnetisation_T": 1.04, "site_moments_μB": {"Eu": 6.89, "Sb": -0.04}, "spin_polarisation_at_fermi_level_percent": 82, "with_spin_orbit": {"sizes_of_spin_moments_μB": {"Eu": 6.84}, "net_spin_moment_μB_per_formula_unit": 6.96}, "without_it_on_the_same_k_points": {"sizes_of_spin_moments_μB": {"Eu": 6.89}, "net_spin_moment_μB_per_formula_unit": 7.0}, "list_of_orders": [{"order": "parallel spins", "energy_meV_per_magnetic_atom": 0}, {"order": "spins opposed in half of the Eu–Eu pairs at 4.15 Å and none at 4.68 Å", "energy_meV_per_magnetic_atom": 6.3}, {"order": "spins opposed in half of the Eu–Eu pairs at 4.15 Å and 1/3 at 4.68 Å", "energy_meV_per_magnetic_atom": 9.6}, {"order": "spins opposed in none of the Eu–Eu pairs at 4.15 Å and 2/3 at 4.68 Å", "energy_meV_per_magnetic_atom": 9.9}, {"order": "spins opposed in all of the Eu–Eu pairs at 4.15 Å and none at 4.68 Å", "energy_meV_per_magnetic_atom": 11.5}]}, "measured": ["The measured magnetic order is antiferromagnetic, in an incommensurate helix of ferromagnetic layers, at 1.6 K, by neutron diffraction, on a single crystal (Sears et al., arXiv:2505.00081, 2025).", "A real order can be non-collinear, or repeat over a longer distance than any of the few arrangements that are calculated.", "Measured: saturation moment per atom 2.28 μB (single crystal, in a saturating field, along c, Isothermal magnetization at 2 K).", "Measured: saturation moment per atom 2.273 μB (single crystal, in a saturating field, in the basal plane, Isothermal magnetization at 2 K)."], "structure": {"cell": {"a": 4.681, "c": 8.296}, "sites": [["Eu", "2a", 0, 0, 0], ["Au", "2c", "1/3", "2/3", 0.25], ["Sb", "2d", "1/3", "2/3", 0.75]], "relaxed_in": "r²SCAN+rVV10", "starting_structure": "a measured one from the Crystallography Open Database"}, "ground_state": {"method": "r²SCAN+rVV10", "program": "dft", "energy_above_hull_meV_per_atom": 0}, "notes_on_the_results": {"notes": ["By their coarse meshes of k-points, the list's energies can be several meV off.", "This is the lowest state found from seven collinear starts. The list's distances and energies, per Eu, are from rougher runs with fewer k-points, on the structure relaxed from parallel spins. With the full k-points, and relaxed only where that promised a gain, the best other state of short period lies 8.9 meV per Eu higher. An order that turns over less often, as with two layers up and two down, lies closer to parallel spins, at +5.8 meV per Eu with the full k-points, but isn't counted as the best other state. The list leaves out further states, from +11.3 up.", "r²SCAN puts europium's filled 4f states too high, which often closes a gap, and then makes its magnetic order and spin polarisation unreliable. In that functional the crystal's electrons nearly fill whole bands, so the real one may well be a semiconductor.", "Spin–orbit coupling takes the ground state's density of states at the Fermi level from 0.14 to 0.23 per eV per atom.", "r²SCAN+rVV10 can choose the wrong magnetic order in a metal."]}}